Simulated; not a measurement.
{"formula": "V5Al2C3", "space_group": "R-3m", "property": "optical response and colour of a metal", "method": {"name": "r²SCAN", "program": "dft", "known_error": "In our tests on 21 metals, its reflectance near 633 nm missed the measured one by 4 percentage points in the median, but by 19 to 28 in copper, TiN and AuAl₂, and in an earlier test by 38 in VN."}, "notes": ["The spectrum is that of independent particles, without local fields or spin–orbit coupling. The free electrons' damping isn't calculated, but taken as 0.1 eV. The transitions between bands are smeared by 0.1 eV, and their lifetimes, which would smooth peaks and dips, are left out.", "A reflectance is a flat surface's at normal incidence, and the colour is that of its mirror reflection in daylight. They and ε are means over polarisations. The film is free-standing and has that mean ε, and the sunlight is AM1.5G. The sphere is far smaller than the wavelength, and a value for a range is a mean over photon energy. The dip is the lowest clear local minimum from 390 to 750 nm, and its place is only rough.", "The lowest plasmon is taken as the first energy at which ε₁ rises through zero with an ε₂ under 2, or under 5 if that zero is sharp. The strongest peak of energy loss can lie far higher. Over 8 eV ε₁ often grazes zero, so the plasmon can be many eV wide, and another zero could have counted. Its energy hasn't been tested against measurement."], "structure": {"cell": {"a": 2.899, "c": 46.42}, "sites": [["V", "3a", 0, 0, 0], ["V", "6c", 0, 0, 0.1907], ["V", "6c", 0, 0, 0.2836], ["Al", "6c", 0, 0, 0.0962], ["C", "3b", 0, 0, 0.5], ["C", "6c", 0, 0, 0.3599]], "relaxed_in": "r²SCAN", "starting_structure": "a calculated one, made by putting other elements into a structure from the Materials Project or the Crystallography Open Database and relaxing it with the learned potential PET-OMat"}, "values": {"unscreened_plasma_energy_of_free_electrons_eV": 3.5, "least_unscreened_plasma_energy_over_polarisations_eV": 1.41, "polarisation_of_plasmon_and_onset": "across c", "lowest_plasmon_eV": 13.41, "interband_onset_eV": null, "reflectance_percent": {"450 nm": 49, "550 nm": 45, "633 nm": 47, "650 nm": 47}, "permittivity_at_633_nm": {"ε1": 5.9, "ε2": 18}, "dip_in_reflectance": {"wavelength_nm": 530, "reflectance_percent": 44}, "interband_ε2": {"0.5 eV": 52, "0.75 eV": 30, "1 eV": 24, "1.25 eV": 20, "1.5 eV": 22, "2 eV": 17, "3 eV": 18, "5 eV": 14}, "colour_CIELAB": {"L*": 73, "a*": 3, "b*": -3, "C*": 5}, "sunlight_absorbed_by_an_opaque_piece_percent": 48, "daylight_through_a_10_nm_film_percent": 27, "width_of_hyperbolic_range_eV": 0.0, "absorption_of_a_small_sphere_in_water_um2_per_um3": {"400 to 700 nm": 11, "700 to 1350 nm": 5.6}, "mean_interband_ε2_from_800_to_2500_nm": 28}, "ground_state": {"method": "r²SCAN", "program": "dft", "energy_above_hull_meV_per_atom": 3, "magnetic_order": "none"}, "notes_on_the_results": {"notes": ["The free electrons' plasma energy is 3.50 eV (4.2 across c and 1.4 along c). The plasmon is given for light polarised across c, where the crystal conducts best. That polarisation's ε₁ first rises through zero at 1.27 eV, but with an ε₂ of 19 that is too damped to count as a plasmon. The lowest zero that is sharp, or has little loss, is the plasmon at 13.41 eV.", "Up to 8 eV, the mean ε₂ of the transitions between bands has local peaks of 20 at 2.8 eV and 15 at 5.2 eV. For light polarised across c, the ε₂ of the transitions between bands is already over 1 at 0.3 eV, the lowest energy that is looked at, so no onset is given. A clear window, in which it stays under 1 just above the plasmon, is looked for only where the plasmon lies under 5 eV.", "At 633 nm, depending on the polarisation, it reflects 44% across c and 53% along c, a contrast of 9 points.", "The absorption of a small sphere of it in water has no strong, clear peak between 0.5 and 5 eV, but rises to 33 μm² per μm³ by 5 eV. The sphere's plasmon needs ε₁ near −3.5 and a small ε₂.", "From 0.3 eV, the lowest energy that is looked at, to 1.26 eV, ε₁ is negative for one polarisation and positive for another, and that is the widest of several such stretches. But to count as hyperbolic it has to be larger in size than ε₂ in both, and no such range is 0.05 eV wide. Within that stretch it comes nearest at 0.79 eV, where ε is −18 + 33i across c and 14 + 25i along c."]}, "run_times": {"this_property": ["r²SCAN single point with independent-particle optics (10 atoms, 625 k-points, 63 empty bands): 4.3 min on 4 vCPUs (AMD EPYC)."]}}